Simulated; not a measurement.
{"formula": "CrVS4", "space_group": "C2", "property": "one free layer's structure and bands, and the energy to peel it off the crystal", "method": {"name": "r²SCAN+rVV10, with HSE06 for the gap that is marked so", "program": "dft", "known_error": "Layers with moments or a Hubbard U are all but untested against measurement, and in our tests of r²SCAN+rVV10 on others its exfoliation energies lay within the wide scatter of measurements for three crystals and 35% under the one measurement for a fourth, the gaps of 11 monolayers were on average a fifth narrower than tunnelling spectra give on a substrate (which itself narrows them), and the ionisation energies of three dichalcogenides were within 0.15 eV of the usual values on a substrate, so that with the narrow gaps their affinities came out 0.4 to 0.6 eV too large, while wide-gap BN's ionisation energy was 1.5 eV too small. Those tests were all without HSE06."}, "notes": ["Here k is in the reciprocal vectors of the layer's cell.", "The layer's values leave out spin–orbit coupling.", "The free layer keeps the order of spins that it has within the crystal, and no other was tried.", "The shortest contact between the crystal's layers is S–S.", "The layer was relaxed with about 14 Å of vacuum between its images, keeping its symmetry, and wasn't tested for distortions or unstable vibrations. Its cell is converged to about 0.3% by its stress, with any steps made between relaxations in fixed cells.", "The space group and the ground state are the bulk crystal's, as are the sizes of the errors in the later notes, though their warnings about the method hold for the layer too.", "The remaining notes are on the crystal's structure and ground state.", "r²SCAN+rVV10 can choose the wrong magnetic order, or give one to a crystal that really has none."], "caution": "Some of these results are doubtful; see the notes after them.", "structure": {"free_layer": {"layer_group_in_its_standard_setting": "p211", "cell": {"a": 3.343, "b": 5.675, "gamma": 90.0}, "columns": ["element", "x", "y", "height_Å", "moment_within_its_sphere_μB"], "atoms": [["Cr", 0.6952, 0.0, 0.0, 2.51], ["V", 0.3048, 0.5, 0.0, 0.44], ["S", 0.7232, 0.3336, -1.428, -0.06], ["S", 0.1998, 0.826, -1.348, -0.07], ["S", 0.1998, 0.174, 1.348, -0.07], ["S", 0.7232, 0.6664, 1.428, -0.06]], "relaxed_in": "r²SCAN+rVV10"}, "bulk_crystal": {"cell": {"a": 11.877, "b": 3.343, "c": 5.675, "beta": 99.74}, "sites": [["Cr", "2a", 0, 0, 0], ["V", "2b", 0, 0.3909, 0.5], ["S", "4c", 0.1152, 0.4951, 0.8668], ["S", "4c", 0.1217, 0.9711, 0.3765]], "relaxed_in": "r²SCAN+rVV10", "starting_structure": "a calculated one from the Alexandria database"}}, "values": {"exfoliation_energy_meV_per_Å2": 20.7, "exfoliation_energy_meV_per_atom": 65, "exfoliation_energy_from_a_better_stacking_meV_per_Å2": 22.7, "layer_band_gap_eV": 0.51, "layer_gap_is_direct": false, "layer_least_direct_gap_within_one_spin_eV": 0.69, "layer_valence_top_at": "a point near k = (0.18, 0.31)", "layer_conduction_bottom_at": "a point near k = (0.5, 0.34)", "layer_band_gap_hse06_eV": 0.96, "layer_ionisation_energy_eV": 6.25, "layer_electron_affinity_eV": 5.74, "layer_magnetic_order": "ferromagnetic", "layer_net_moment_μB_per_formula_unit": 3.0, "layer_thickness_between_outermost_nuclei_Å": 2.86, "layer_strain_when_freed_percent": 0.0, "layer_spacing_in_the_crystal_Å": 5.85, "shortest_contact_between_layers_Å": 3.55}, "ground_state": {"method": "r²SCAN+rVV10", "program": "dft", "energy_above_hull_meV_per_atom": 70, "magnetic_order": "ferromagnetic", "kind_of_order_is_decided_in_this_method": false}, "notes_on_the_results": {"notes": ["By an estimate from runs of rigid layers, the crystal would gain 2.0 meV/Å² by sliding its layers to another stacking.", "Where the edges lie is less sure than the gap, since other valleys may come close.", "In HSE06, by the DFT code, at the same positions and without spin–orbit coupling, the layer's gap is 0.96 eV. The crystal's gap in HSE06 is 0.67 eV.", "The remaining notes are on the crystal's structure and ground state.", "The crystal's relaxation began in space group C2/m with 6 atoms in the primitive cell, and didn't keep that symmetry.", "The magnetic order is undecided, since an order that lay near or below parallel spins in rougher runs has no final run on this structure.", "Calculated moments can open a gap as narrow as this crystal's in one that is really a metal, as r²SCAN's do in TaSe₂, though a real gap may also be wider."]}, "run_times": {"this_property": ["r²SCAN+rVV10 single point, 10 runs (12 atoms, spin-polarised): from 14 s (30 k-points, cell with vacuum) to 23 s (210 k-points) on 16 vCPUs (AMD EPYC), summing to 3.5 min.", "r²SCAN+rVV10 single point (6 atoms, 54 k-points, spin-polarised, cell with vacuum): 17 s on 4 vCPUs (AMD EPYC).", "r²SCAN+rVV10 relaxation in a fixed cell, 3 runs (12 atoms, 30 k-points, spin-polarised, cell with vacuum): from 12 s (5 steps) to 17 s (4 steps) on 16 vCPUs (AMD EPYC), summing to 44 s.", "r²SCAN+rVV10 single point with band energies, 2 runs (6 atoms, 54 k-points, spin-polarised, cell with vacuum): 13 s (bands at 42 k-points) and 14 s (bands at 117 k-points) on 16 vCPUs (AMD EPYC).", "r²SCAN+rVV10 single point with band energies (6 atoms, 54 k-points, bands at 10 k-points, spin-polarised, cell with vacuum): 21 s on 4 vCPUs (AMD EPYC).", "HSE06 single point with band energies, 6 runs (6 atoms, spin-polarised): from 27 s to 40 s (both of those: 24 k-points, bands at 8 k-points, cell with vacuum) on 16 vCPUs (AMD EPYC), summing to 3.2 min.", "PBEsol+U single point, 16 runs (6 atoms, spin-polarised): from 6 s (30 k-points) to 9 s (15 k-points, cell with vacuum) on 4 vCPUs (AMD EPYC), summing to 2.0 min.", "PBEsol+U search for the lowest filling of the orbitals, 2 runs (6 atoms, spin-polarised, light settings): 21 s (30 k-points) and 25 s (15 k-points, cell with vacuum) on 4 vCPUs (AMD EPYC).", "Together these used 2.3 vCPU-hours."]}}